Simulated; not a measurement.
{"title": "Ti dissolved in V₂N", "series": ["Guests in V₂N, between the sites", "Guests in V₂N, on the V site", "Ti in conducting nitrides, between the sites", "Ti in conducting nitrides, on a metal's site"], "method": "Plane-wave PAW DFT in our DFT code, in a neutral periodic cell of the ideal crystal, of fixed size, at 0 K, with no zero-point energy or spin–orbit coupling. The learned potential PET-MAD-S 1.6 proposed starting structures, and gives none of the values. r²SCAN relaxed them with quicker settings: a 2×2×2 k-mesh, a smearing of 0.2 eV, coarser grids, larger cores for a host's late metals, and plane waves that fade out around 390 eV. r²SCAN's energies are single points at those structures, on a 6×6×6 mesh (interpolated from a coarser one) with that cutoff at 510 eV and a search for lower electronic and magnetic states, and are extrapolated from a smearing of 0.1 eV to none. PBEsol, RPBE and optB86b-vdW gave single points on the coarse mesh, with spin only where r²SCAN has moments and with those structures stretched to each one's own lattice, and take r²SCAN's correction for the mesh.", "definitions": "A solution energy is that of putting one guest atom in the crystal, and is positive where that costs energy. The guest comes from hexagonal close-packed Ti. A removed host atom goes to a reservoir at either of two limits. Each is where the host meets that pure element (body-centred cubic V; N₂ gas) or, if that comes first, where the other element's vacancies cost nothing. Each method has its own limits, which are named as in r²SCAN. These are outer bounds, which ignore antisites, the host's other compounds and any that the guest would form. A relaxation volume is by how much the defect would swell the crystal at a fixed shape (which the bulk modulus also assumes), from the cell's pressure. The strain energy is roughly what that swelling would take off the solution energy, and hasn't been taken off. A route's highest saddle includes the making of any vacancy, and so is its activation energy in equilibrium, along its easiest direction. Routes and sites that aren't listed aren't compared, and may be lower.", "known_errors": "These solution energies haven't been checked against measurements. Interstitials' barriers in compounds haven't been checked against measurements. In compounds, activation energies were on average 51% off the measured ones, and 9 of 10 were too high. That misses our mark for the values. In tests, a final mesh 1.6 times as dense moved 9 solution energies by 0.03 eV on average (0.9% of their size, and 0.06 eV at most). Cells of twice the size moved 15 solution energies by 0.05 eV on average (1.4% of their size, and 0.19 eV at most). VASP in our DFT code's place moved 9 solution energies by 0.01 eV on average (0.3% of their size, and 0.03 eV at most).", "doubts": ["Some of these results are doubtful; see the notes after them."], "host": {"name": "V₂N", "structure": "ε-Fe₂N type, a hexagonal metal with half its octahedral holes filled", "space_group": "P-31m (162)", "r²SCAN lattice constants, Å": [4.876, 4.876, 4.515], "r²SCAN bulk modulus, GPa": 287, "supercell": "108 sites, at least 10.75 Å from their images", "formation energy, eV per atom": {"r²SCAN": -1.1, "PBEsol": -1.12, "RPBE": -0.85, "optB86b-vdW": -1.1}, "r²SCAN mean Bader charges, e": {"V": 0.89, "N": -1.79}, "r²SCAN chemical potentials, in eV from the pure elements'": {"V-rich": {"V": 0.0, "N": -3.29}, "N-rich": {"V": -1.64, "N": 0.0}}}, "sites": {"on the V site": {"solution energy, eV": {"against pure V": {"r²SCAN": -0.58, "PBEsol": -0.54, "RPBE": -0.52, "optB86b-vdW": -0.56}, "V-rich": {"r²SCAN": -0.58, "PBEsol": -0.54, "RPBE": -0.52, "optB86b-vdW": -0.56}, "N-rich": {"r²SCAN": -2.22, "PBEsol": -2.23, "RPBE": -1.79, "optB86b-vdW": -2.2}}, "agreement": "r²SCAN, PBEsol, RPBE and optB86b-vdW put its value against pure V from -0.58 to -0.52 eV, a spread of 10% of r²SCAN's value.", "in r²SCAN": {"guest's nearest atoms' distances, Å": {"N": [2.02, 2.02, 2.03]}, "guest's Bader charge, e": 1.3, "guest's Bader volume, Å³": 9.7, "guest's moment, μB": 0.0, "relaxation volume, Å³": 2.3, "those distances in the perfect crystal, Å": {"N": [1.98, 1.98, 1.98]}, "guest's distance from the site, Å": 0.01, "largest move of a host atom, Å": 0.05, "strain energy of the fixed cell, eV": 0.0, "atoms around the guest (x y z from it, Å)": "N -0.83 -1.42 -1.18; N 1.65 0.01 -1.18; N -0.84 1.46 1.13; V 0.80 -1.39 2.23; V -1.65 0.01 2.22; V 0.82 1.43 2.22; V 0.80 -1.38 -2.31; V 2.45 -1.38 0.00; V -0.03 -2.82 0.00; V -2.46 -1.39 -0.03; V 2.43 1.44 -0.03; V -1.65 -0.01 -2.33; V 0.84 1.43 -2.33; V -2.49 1.43 0.00; V 0.01 2.87 0.00; N 1.62 -2.80 1.10; N -3.26 0.02 -1.16; N 1.61 2.84 -1.16"}}, "added, as an interstitial": {"solution energy, eV": {"r²SCAN": 4.69, "PBEsol": 4.69, "RPBE": 4.66, "optB86b-vdW": 4.44}, "agreement": "r²SCAN, PBEsol, RPBE and optB86b-vdW put it from 4.44 to 4.69 eV, a spread of 5% of r²SCAN's value.", "in r²SCAN": {"form": "The guest is on a site of V, 0.11 Å from its centre. An atom of V (3.0 Å from the guest) lies off the sites, 2.18 Å from an atom of V.", "guest's nearest atoms' distances, Å": {"N": [2.02, 2.03, 2.05]}, "guest's Bader charge, e": 1.32, "guest's Bader volume, Å³": 9.7, "guest's moment, μB": 0.0, "relaxation volume, Å³": 15.6, "atoms around the guest (x y z from it, Å)": "N -0.88 -1.49 1.05; N -0.80 1.37 -1.26; N 1.64 -0.07 -1.22; V 0.90 -1.50 2.12; V 0.90 1.38 2.21; V 0.01 2.77 -0.08; V -2.11 -1.73 -0.54; V 2.48 1.33 -0.07; V 0.82 1.32 -2.37; V 2.45 -1.48 -0.11; V -1.23 -0.27 2.62; V 0.82 -1.48 -2.38; V -1.63 -0.05 -2.42; V -2.49 1.54 -0.24; V -2.75 -0.37 1.04; V 0.05 -2.97 -0.05; N 1.65 2.75 1.03; N -3.20 -0.12 -1.16", "strain energy of the fixed cell, eV": 0.19}}}, "compared": {"V-rich": {"lowest of these sites": {"r²SCAN": "V site", "PBEsol": "V site", "RPBE": "V site", "optB86b-vdW": "V site"}, "each route's highest saddle over the guest on its lowest site, eV": {"as an interstitial": {"r²SCAN": 6.92, "PBEsol": 6.75, "RPBE": 6.67, "optB86b-vdW": 6.53}, "by V vacancies": {"r²SCAN": 5.31, "PBEsol": 5.65, "RPBE": 4.93, "optB86b-vdW": 5.41}}, "lowest of these routes": {"r²SCAN": "by V vacancies", "PBEsol": "by V vacancies", "RPBE": "by V vacancies", "optB86b-vdW": "by V vacancies"}}, "N-rich": {"lowest of these sites": {"r²SCAN": "V site", "PBEsol": "V site", "RPBE": "V site", "optB86b-vdW": "V site"}, "each route's highest saddle over the guest on its lowest site, eV": {"as an interstitial": {"r²SCAN": 8.56, "PBEsol": 8.43, "RPBE": 7.95, "optB86b-vdW": 8.17}, "by V vacancies": {"r²SCAN": 3.67, "PBEsol": 3.96, "RPBE": 3.66, "optB86b-vdW": 3.76}}, "lowest of these routes": {"r²SCAN": "by V vacancies", "PBEsol": "by V vacancies", "RPBE": "by V vacancies", "optB86b-vdW": "by V vacancies"}}}, "notes_on_the_results": {"doubts": ["The route as an interstitial has doubts, which its own record lists.", "The route by V vacancies has doubts, which its own record lists."]}, "run_times": ["r²SCAN relaxation of the perfect supercell, in our DFT code (108 atoms): 55 s on 16 vCPUs (AMD EPYC).", "r²SCAN single points at the full cutoff, on the fine mesh with a search for lower electronic states, and on the coarse mesh, in our DFT code, 8 runs (108 to 109 atoms): 657 to 1,798 s each on 16 vCPUs (AMD EPYC, Intel Xeon).", "single points in PBEsol, RPBE, optB86b-vdW, in our DFT code, 3 runs (108 to 109 atoms): 103 to 3,244 s each on 8 vCPUs (AMD EPYC, AMD EPYC 9755, Intel Xeon).", "relaxations of a reference crystal or molecule in each functional, in our DFT code, 8 runs (1 to 9 atoms): 7 to 49 s each on 8 vCPUs (AMD EPYC).", "a search for single sites' forms with the learned potential PET-MAD-S 1.6, which only proposes structures (108 atoms): 91 s on 4 vCPUs (AMD EPYC).", "r²SCAN relaxations of one site, in our DFT code (108 atoms): 182 s on 8 vCPUs (AMD EPYC).", "a search for forms and paths with the learned potential PET-MAD-S 1.6, which only proposes structures (109 atoms): 2,377 s on 8 vCPUs (AMD EPYC).", "a stretch of the search for the lowest path, which is many r²SCAN relaxations and elastic bands, in our DFT code, 6 runs (109 atoms): 1,006 to 3,383 s each on 16 vCPUs (AMD EPYC, Intel Xeon).", "single points in HSE06, in our DFT code (109 atoms): 53 s on one H100."]}